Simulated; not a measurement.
{"formula": "ZnTiSb2O6", "space_group": "P1", "property": "Raman spectrum", "method": {"name": "harmonic modes at Γ, from force constants, Born charges and Raman tensors by perturbation theory in r²SCAN, with Placzek's formula for a powder's areas at 532 nm and 300 K, off resonance", "program": "The DFT code, with our own scripts for the modes, their symmetries and their areas", "known_error": "In our tests on 40 insulators, half of 110 measured Raman lines were met within 1.4%, and nine in ten within 7%; the line of largest area was the one that is measured strongest in 8 of 10 crystals (whose spectra we took from memory), and no efficiency was set against a measured one."}, "notes": ["Strongest means of largest area. Widths aren't calculated, and a narrow line may stand taller.", "Only a few kinds of bond are examined in naming a mode's motion, so it may also stretch others.", "Stability away from Γ wasn't calculated.", "The values leave out spin–orbit coupling.", "The remaining notes are on the crystal's structure and ground state.", "The gap in r²SCAN is typically 20 to 30% too narrow, by our tests."], "caution": "Some of these results are doubtful; see the notes after them.", "structure": {"cell": {"a": 5.383, "b": 5.403, "c": 5.868, "alpha": 116.13, "beta": 113.65, "gamma": 91.84}, "sites": [["Zn", "1a", 0, 0, 0], ["Ti", "1a", 0.4858, 0.4484, 0.9703], ["Sb", "1a", 0.3461, 0.7213, 0.5621], ["Sb", "1a", 0.8652, 0.3061, 0.5548], ["O", "1a", 0.1335, 0.2289, 0.8601], ["O", "1a", 0.1585, 0.258, 0.4075], ["O", "1a", 0.178, 0.6877, 0.8367], ["O", "1a", 0.6268, 0.1341, 0.8705], ["O", "1a", 0.6402, 0.6235, 0.3508], ["O", "1a", 0.6665, 0.6425, 0.8399]], "relaxed_in": "r²SCAN", "starting_structure": "a calculated one from the Alexandria database"}, "values": {"lines_allowed_by_symmetry": 27, "strongest_line_cm-1": 69, "strongest_line_percent_of_area": 22, "strongest_line_efficiency_1e-9_per_cm_per_sr": 580, "total_efficiency_1e-9_per_cm_per_sr": 2600, "lines": [{"frequency_cm-1": 69, "symmetry": "A", "area_percent_of_strongest": 100, "kinetic_energy_and_motion": "Sb 56%, O 31%"}, {"frequency_cm-1": 94, "symmetry": "A", "area_percent_of_strongest": 76, "kinetic_energy_and_motion": "Sb 74%"}, {"frequency_cm-1": 119, "symmetry": "A", "area_percent_of_strongest": 14, "kinetic_energy_and_motion": "O 85%"}, {"frequency_cm-1": 120, "symmetry": "A", "area_percent_of_strongest": 14, "kinetic_energy_and_motion": "Sb 48%, Zn 26%, O 16%"}, {"frequency_cm-1": 139, "symmetry": "A", "area_percent_of_strongest": 7, "kinetic_energy_and_motion": "Sb 41%, O 27%, Zn 22%"}, {"frequency_cm-1": 168, "symmetry": "A", "area_percent_of_strongest": 10, "kinetic_energy_and_motion": "Zn 48%, Sb 35%"}, {"frequency_cm-1": 176, "symmetry": "A", "area_percent_of_strongest": 9, "kinetic_energy_and_motion": "Zn 40%, O 34%, Ti 16%"}, {"frequency_cm-1": 182, "symmetry": "A", "area_percent_of_strongest": 12, "kinetic_energy_and_motion": "O 63%, Sb 24%"}, {"frequency_cm-1": 204, "symmetry": "A", "area_percent_of_strongest": 4, "kinetic_energy_and_motion": "O 53%, Sb 26%, Zn 19%"}, {"frequency_cm-1": 233, "symmetry": "A", "area_percent_of_strongest": 5, "kinetic_energy_and_motion": "O 47%, Sb 28%"}, {"frequency_cm-1": 240, "symmetry": "A", "area_percent_of_strongest": 7, "kinetic_energy_and_motion": "O 44%, Zn 25%, Sb 23%"}, {"frequency_cm-1": 267, "symmetry": "A", "area_percent_of_strongest": 12, "kinetic_energy_and_motion": "O 82%"}, {"frequency_cm-1": 282, "symmetry": "A", "area_percent_of_strongest": 13, "kinetic_energy_and_motion": "O 69%"}, {"frequency_cm-1": 315, "symmetry": "A", "area_percent_of_strongest": 28, "kinetic_energy_and_motion": "O 65%, Ti 17%"}, {"frequency_cm-1": 325, "symmetry": "A", "area_percent_of_strongest": 14, "kinetic_energy_and_motion": "O 84%"}, {"frequency_cm-1": 365, "symmetry": "A", "area_percent_of_strongest": 13, "kinetic_energy_and_motion": "O 78%"}, {"frequency_cm-1": 382, "symmetry": "A", "area_percent_of_strongest": 14, "kinetic_energy_and_motion": "O 79%"}, {"frequency_cm-1": 391, "symmetry": "A", "area_percent_of_strongest": 7, "kinetic_energy_and_motion": "O 72%, Ti 24%"}, {"frequency_cm-1": 430, "symmetry": "A", "area_percent_of_strongest": 13, "kinetic_energy_and_motion": "O 84%"}, {"frequency_cm-1": 452, "symmetry": "A", "area_percent_of_strongest": 3, "kinetic_energy_and_motion": "O 93%"}, {"frequency_cm-1": 514, "symmetry": "A", "area_percent_of_strongest": 7, "kinetic_energy_and_motion": "O 79%, Ti 17%"}, {"frequency_cm-1": 517, "symmetry": "A", "area_percent_of_strongest": 8, "kinetic_energy_and_motion": "O 89%"}, {"frequency_cm-1": 561, "symmetry": "A", "area_percent_of_strongest": 5, "kinetic_energy_and_motion": "O 91%"}, {"frequency_cm-1": 589, "symmetry": "A", "area_percent_of_strongest": 5, "kinetic_energy_and_motion": "O 90%"}, {"frequency_cm-1": 633, "symmetry": "A", "area_percent_of_strongest": 4, "kinetic_energy_and_motion": "O 79%, Ti 21%; stretches Ti–O"}, {"frequency_cm-1": 668, "symmetry": "A", "area_percent_of_strongest": 3, "kinetic_energy_and_motion": "O 86%"}, {"frequency_cm-1": 757, "symmetry": "A", "area_percent_of_strongest": 41, "kinetic_energy_and_motion": "O 92%; stretches Ti–O"}], "optical_modes_by_where_symmetry_allows_them": {"Raman and infrared": "27A"}, "mean_electronic_permittivity": 4.99}, "ground_state": {"method": "r²SCAN", "program": "dft", "energy_above_hull_meV_per_atom": 77, "magnetic_order": "none"}, "notes_on_the_results": {"notes": ["The line at 94 cm⁻¹ is 76% as strong as the strongest, so the calculation's error could make them change places.", "In the vibration at 69 cm⁻¹, with the largest move of an atom taken as 0.1 Å, the first-order changes of length include −0.02 to +0.03 Å for Zn–O (1.93 to 2.16 Å long, and changing most at 2.12) and −0.07 to +0.08 Å for Sb–O (2.02 to 2.32 Å long, and changing most at 2.28).", "For the three strongest lines, the sites with at least 15% of the kinetic energy are: Sb1 (29%), Sb2 (27%) and O5 (16%) in the A line at 69 cm⁻¹; Sb1 (47%) and Sb2 (26%) in the A line at 94 cm⁻¹; O5 (38%) and O4 (26%) in the A line at 757 cm⁻¹. An element's sites are numbered in the structure's order.", "With a least direct gap of only 3.00 eV in r²SCAN, the Raman strengths are rough, and in our test a gap of 1.2 eV gave ZnO the wrong strongest line. They grow fast as a gap narrows, so any error in the gap shows in them, and a laser of 2.33 eV that is near the real gap, or above it, gives other strengths, by resonance.", "Polar modes are given at their transverse frequencies, with only the Raman area that is scattered within about 15 cm⁻¹ of those. Their longitudinal and oblique waves scatter at other frequencies, up to 792 cm⁻¹, and are left out of the lines, the total and the shares."]}, "run_times": {"this_property": ["r²SCAN DFPT Γ-point phonons, permittivity and Born charges with their ground state (10 atoms, 120 k-points, further k-points of its own for the field's response): 38 s on 16 vCPUs (AMD EPYC).", "r²SCAN DFPT Raman tensors and χ⁽²⁾ with their ground state (10 atoms, 100 k-points, further k-points of its own for the field's response): 44 s on 16 vCPUs (AMD EPYC).", "Together these used 22 vCPU-minutes."]}}